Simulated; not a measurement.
{"film": "amorphous InGaZnO₄ of low density (5.24 g/cm³)", "defect": "one added H", "method": "Plane-wave PAW DFT in VASP 6.6.1, with the potentials In_d, Ga_d_GW, Zn, O and H, at 450 eV, in a periodic amorphous cell of about 72 metal atoms, made self-consistent at the one k-point (¼, ¼, ¼). Each run begins with a rough one in PBEsol, which in a charged cell gives a BRMIX warning, as it starts from neutral atoms. Every run is a single point at a structure that r²SCAN relaxed in our DFT code, in a cell that a learned potential had quenched. A defect's structure is a minimum from a search about one site. It needn't be the lowest there, nor its charge the stable one. The cell has one defect for about 100 O, and a uniform background cancels any charge. Its O are matched to the perfect film's by the least movement, which also names any vacant site, and a distance from the defect is from the nearest of that site and its H. r²SCAN and LAK are meta-GGAs, and HSE06 is a screened hybrid. A quadrupole coupling, as NMR sees it, is C_Q = eQV_zz/h, where V_zz is the largest principal value in size of the electric field gradient at the nucleus, with the atoms at rest and no spin. η is that tensor's asymmetry, from 0 to 1, and near 1 the sign of C_Q means little. Q is 2.85783 for ²H, −25.58 for ¹⁷O, 772 for ¹¹⁵In, 107 for ⁷¹Ga and 122 for ⁶⁷Zn, in mb (Pyykkö, Mol. Phys. 116, 1328, 2018), the last good to 8%. The cores are frozen, so their polarisation is left out. The atoms described are any H, any hydroxyl's O, the nearest metal to any H on metal and, where electrons are trapped, the nearby metal or pair of metals whose spheres gain most s electrons in r²SCAN. Beside an H, those must also match the metals that hold the electrons in our DFT code. If that leaves no O or no metal, the most changed one is added, which is that within 4 Å whose 1s level the defect moves most, up or down. In, Ga and Zn count as bonded to O within 2.65, 2.35 and 2.5 Å, and to H within 2.45, 2.2 and 2.25, and H to O within 1.3.", "film's_making": "The film is modelled by 8 cubic, periodic and stoichiometric cells of 168 atoms, with no surface and no hydrogen of their own. A learned potential cooled each from a melt, at 10 K/ps from 1,900 to 700 K, in a swollen box that it then released, which left it less dense, with wider voids. r²SCAN relaxed the cells to zero pressure, though a cube keeps a shear stress of about 1 GPa, and aged them: it put a vacancy (neutral, and +2) or a proton at each O, or a hydride beside each metal atom, relaxed, undid that and relaxed again, and kept any form that was over 0.04 eV lower with no O–O or metal–metal bond. A wider search can still find lower ones. A sputtered or ALD film isn't made so, and its structure may differ.", "known_errors": "Against PySCF's r²SCAN with all electrons in 11 small molecules, the gradients at In, Ga and Zn were on average 10 to 12% too small with the usual potentials, and 2 to 4% with semicore ones, which free the next s and p shells. With either they were about 4% too small at O, and 3% too large at H. In four cells of amorphous InGaZnO₄, semicore potentials raised In's by 10%, Ga's by 9% and Zn's by 4%. No value here is corrected for that. In five defects' cells with the usual potentials, a cutoff of 600 eV or four k-points moved an element's in r²SCAN by under 1% on average. No larger cell was tried, and no second code has repeated a film.", "lab_check": "Against seven measured couplings of Zn, Ga and O in crystalline oxides and hydroxides, r²SCAN's median miss was 20%, which misses our bar of 15%, LAK's 20% and HSE06's 18%. r²SCAN's were 20 to 26% too small at three Ga, 43% at the one Zn, and up to 17% too large at three O. With semicore potentials, which we tried afterwards, its median miss was 18%. We found none at In or H, or in a film.", "series": "Quadrupole couplings: added H atoms in amorphous InGaZnO₄ of low density (5.24 g/cm³)", "cell": {"name": "cell 1, site 167", "atoms_with_no_defect": "In24 Ga24 Zn24 O96", "side_Å": 13.43, "film's_density_g/cm³": 5.24}, "charge": "−1", "hydrogen_is": "a hydroxyl", "atoms_within_4_Å_of_the_defect_or_described_below,_by_their_numbers_in_this_cell,_xyz_in_Å": "H 168: 0.00 0.00 0.00; O 159: 0.21 -0.32 -0.89; O 80: 1.28 -0.01 1.73; In 3: 2.50 0.01 -0.20; O 167: -1.29 1.97 1.23; In 19: -0.98 -2.15 -1.24; Zn 51: 0.09 1.24 2.47; O 158: -2.57 -0.98 -0.43; In 0: -0.62 0.79 -2.64; In 23: -2.90 1.06 0.13; O 99: 0.35 2.59 -2.12; O 73: -2.27 1.89 -1.74; O 154: -1.19 -1.18 -3.09; Ga 37: 1.81 -1.42 2.81; O 118: 0.08 -3.62 -0.34; O 91: 2.95 -2.39 -0.72; O 131: 1.25 -3.01 2.11; Zn 68: -3.13 -1.76 1.47; O 141: -1.72 -2.81 2.09", "about_this_form": ["Its H is bonded as at charge +1, and metals nearby trap the two further electrons. Except in Ga-rich films with no In, such forms nearly always lie over their site's form at +1 in HSE06, even with the Fermi level at the conduction edge.", "The film doesn't go back once this defect is undone, so its changes include a lasting rearrangement."], "nuclei": [{"nucleus": "²H of atom 168", "is": "a hydroxyl's H", "neighbours_(and_how_many_O_each_metal_has)": "nearest O at 0.972 and 2.15 Å; its O has In at 2.22 Å (5 O), In at 2.23 Å (6 O), In at 2.41 Å (3 O)", "C_Q_MHz": {"r²SCAN": 0.282, "LAK": 0.282, "HSE06": 0.284}, "η": {"r²SCAN": 0.04, "LAK": 0.04, "HSE06": 0.04}}, {"nucleus": "¹⁷O of atom 159", "is": "a hydroxyl's O", "neighbours_(and_how_many_O_each_metal_has)": "In at 2.22 Å (5 O), In at 2.23 Å (6 O), In at 2.41 Å (3 O); H at 0.972 Å", "from_the_defect_Å": 0.97, "in_the_perfect_film": "In at 2.00 Å (5 O), In at 2.11 Å (6 O), In at 2.15 Å (5 O)", "moved_from_there_Å": 0.26, "in_the_perfect_film_in_r²SCAN": {"C_Q_MHz": -4.83, "η": 0.69}, "C_Q_MHz": {"r²SCAN": -6.17, "LAK": -6.46, "HSE06": -6.18}, "η": {"r²SCAN": 0.17, "LAK": 0.16, "HSE06": 0.18}}, {"nucleus": "¹¹⁵In of atom 3", "is": "a metal with a share of the trapped electrons", "neighbours": "O at 2.29, 2.41 and 2.50 Å; nearest metal Zn at 3.04 Å", "from_the_defect_Å": 2.51, "in_the_perfect_film": "O at 2.00, 2.06, 2.10, 2.28 and 2.33 Å; nearest metal Ga at 2.89 Å", "moved_from_there_Å": 1.85, "s_electrons_gained_in_r²SCAN": 0.4, "in_the_perfect_film_in_r²SCAN": {"C_Q_MHz": 350, "η": 0.49}, "C_Q_MHz": {"r²SCAN": -185, "LAK": -184, "HSE06": -190}, "η": {"r²SCAN": 0.52, "LAK": 0.52, "HSE06": 0.5}}], "other_atoms_within_4_Å": {"columns": "the atom (and its neighbours), its distance from the defect in Å, C_Q in MHz in the perfect film in r²SCAN, the same here in r²SCAN, LAK and HSE06, and η here in r²SCAN", "rows": ["O 80 (InGaZn) 2.15 4.90 5.02 4.57 5.19 0.60", "O 167 (InGaZn) 2.66 4.67 4.37 4.12 4.56 0.74", "In 19 (5 O) 2.67 219 -307 -304 -326 0.53", "Zn 51 (4 O) 2.77 25.8 -25.5 -25.7 -27.1 0.96", "O 158 (In2GaZn) 2.79 -2.89 2.78 2.67 2.87 0.74", "In 0 (6 O) 2.82 -143 -218 -216 -230 0.89", "In 23 (5 O) 3.09 207 213 210 227 0.35", "O 99 (In3) 3.37 4.71 4.58 4.11 4.91 0.43", "O 73 (In3Ga) 3.43 -3.14 -2.82 -2.73 -2.86 0.43", "O 154 (In2Ga) 3.52 5.05 5.46 4.96 5.73 0.33", "Ga 37 (4 O) 3.63 -14.0 17.5 17.5 18.2 0.43", "O 118 (In2GaZn) 3.64 -3.18 5.80 5.38 6.03 0.67", "O 91 (In3Zn, was In2Zn) 3.87 3.95 -1.87 -1.68 -2.08 0.20", "O 131 (InGa2, was In2Ga2) 3.88 -4.02 5.65 5.25 5.86 0.84", "Zn 68 (4 O) 3.88 -25.7 -28.9 -29.2 -30.5 0.67", "O 141 (InGaZn) 3.90 -5.33 5.30 4.85 5.53 0.90"]}, "run_times": ["r²SCAN ground state, with core levels and field gradients, in VASP, 2 runs (168 to 169 atoms): 692 to 1,159 s each on 16 vCPUs (AMD EPYC).", "LAK ground state, with core levels and field gradients, in VASP (169 atoms): 518 s on 16 vCPUs (Intel Xeon).", "HSE06 ground state, with core levels and field gradients, in VASP (169 atoms): 2,441 s on 16 vCPUs (Intel Xeon)."]}